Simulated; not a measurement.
{"formula": "CsHgInI4", "space_group": "P2_1/m", "property": "orbital make-up of the electronic states", "method": {"name": "r²SCAN+rVV10, with Löwdin's projections of the states", "program": "our DFT code", "known_error": "In our tests on 61 crystals, our DFT code and VASP agreed within 0.05 eV on a centre and 1 point on a share nine times in ten, but another choice of orbitals often changes a share by 10 to 60% of itself, and typically moves a centre by 0.1 eV, or by 0.3 for an early metal's d and 0.7 for a metal's p."}, "notes": ["Our DFT code projects the states on free atoms' orbitals, made orthogonal by Löwdin's method, and our own script averages over energy, so counts and shares are approximate.", "A shell's centre is the mean energy of the middle 80% of its filled states, over all its element's atoms, and its marks are the means around their 10% and 90% points. Its count includes its share of the bonds, so a formally empty shell has one too.", "Energies are from the valence-band top, and states are counted down to −17 eV. A shell may have gaps between its marks, so its centre is a mean and needn't be a level. Weight in a distant band can pull a mark far out, and the centre too.", "The shares of the highest filled and the lowest empty state are means over any states that are degenerate with them. Those within 0.3 eV can differ, since a flatter band nearby can outweigh that state.", "The empty d shell of Cs isn't projected on, so the other atoms' shares take in part of that weight.", "These states are calculated without spin–orbit coupling, which would split Cs 5p, Hg 5d, I 5p and In 5p.", "The remaining notes are on the crystal's structure and ground state.", "The gap of a halide in r²SCAN+rVV10 is typically 25 to 35% too narrow, by our tests."], "caution": "Some of these results are doubtful; see the notes after them.", "structure": {"cell": {"a": 9.248, "b": 8.207, "c": 8.635, "beta": 104.52}, "sites": [["Cs", "2e", 0.2225, 0.25, 0.4074], ["Hg", "2e", 0.2105, 0.25, 0.9266], ["In", "2e", 0.6858, 0.25, 0.2738], ["I", "2e", 0.8646, 0.25, 0.0668], ["I", "2e", 0.8708, 0.25, 0.5814], ["I", "4f", 0.4983, 0.0146, 0.7552]], "relaxed_in": "r²SCAN+rVV10", "starting_structure": "a calculated one from the Alexandria database"}, "values": {"filled_shells": {"Cs 5p": {"electrons_per_atom": 6.0, "centre_eV": -7.66, "lower_mark_eV": -7.7, "upper_mark_eV": -7.6}, "Hg 5d": {"electrons_per_atom": 10.0, "centre_eV": -4.38, "lower_mark_eV": -4.4, "upper_mark_eV": -4.3}, "In 5s": {"electrons_per_atom": 1.1, "centre_eV": -5.99, "lower_mark_eV": -12.3, "upper_mark_eV": -4.6}, "In 5p": {"electrons_per_atom": 1.7, "centre_eV": null, "lower_mark_eV": null, "upper_mark_eV": -1.9}, "I 5p": {"electrons_per_atom": 5.3, "centre_eV": -1.62, "lower_mark_eV": -3.4, "upper_mark_eV": -0.7}}, "shares_within_0.3_eV_of_the_valence_band_top_percent": {"I 5p": 41, "In 5p": 1, "In 5s": 1, "the rest": 57}, "shares_within_0.3_eV_of_the_conduction_band_bottom_percent": {"I 5p": 45, "In 5s": 41, "In 5p": 1, "the rest": 13}, "shares_of_the_highest_filled_state_percent": {"I 5p": 40, "In 5p": 1, "the rest": 58}, "shares_of_the_lowest_empty_state_percent": {"I 5p": 44, "In 5s": 42, "In 5p": 1, "the rest": 13}}, "ground_state": {"method": "r²SCAN+rVV10", "program": "our DFT code", "energy_above_hull_meV_per_atom": 57, "magnetic_order": "none"}, "notes_on_the_results": {"notes": ["Part of In 5p lies far down, among the s bands, which pull its lower mark down to −11.8 eV, and can pull its centre too, which comes out at −4.98 eV, so neither is given as a value.", "The highest energy at which Cs 5p holds most of the states is −7.59 eV, and the next band begins 2.25 eV above that.", "The rest of the states lies in shells that aren't named, such as most elements' outer s, or in no orbital, as between the atoms. At the valence-band top it is so large that the named shells are a poor description. Most metals' empty p shells aren't projected on, so their neighbours' counts and shares take in part of that weight."]}, "run_times": {"this_property": ["Our DFT code, r²SCAN+rVV10 single point with density of states (14 atoms, 3×3×3 k-mesh, 7×7×7 k-mesh for the density of states): 32 s on 16 vCPUs (AMD EPYC)."]}}